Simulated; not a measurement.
{"formula": "TmAgP2Se6", "space_group": "P-31c", "property": "electric field gradients and quadrupole couplings", "method": {"name": "r²SCAN+rVV10", "program": "our DFT code", "known_error": "In our tests on 74 crystals, 83 quadrupole couplings of various elements lay typically 10% from the measured ones, and within 25% four times in five, though small ones can be far off."}, "notes": ["The gradients are for atoms at rest. Vzz is the tensor's principal value of largest size.", "The remaining notes are on the crystal's structure and ground state.", "Tm is calculated as trivalent, with its 4f electrons held in the core, so their moment and levels are left out. Its PAW file is pslibrary's, regenerated with an added f projector that was set by agreement with VASP.", "Tm's empty 4f level may really lie below the conduction band, and narrow the gap.", "r²SCAN+rVV10 puts Cu's and Ag's filled d levels too high, so such a compound's gap is typically 0.6 to 1.1 eV too narrow, and can close."], "values": {"sites": {"Ag": {"Vzz_1e21_V_per_m2": -1.6, "asymmetry": 0.0, "Vzz_axis": "along c"}, "Tm": {"Vzz_1e21_V_per_m2": null}, "P": {"Vzz_1e21_V_per_m2": -0.024, "asymmetry": 0.0}, "Se": {"Vzz_1e21_V_per_m2": 44.6, "asymmetry": 0.13}}}, "structure": {"cell": {"a": 6.555, "c": 13.473}, "sites": [["Ag", "2c", "1/3", "2/3", 0.25], ["Tm", "2a", 0, 0, 0.25], ["P", "4f", "1/3", "2/3", 0.6663], ["Se", "12i", 0.02, 0.3423, 0.6177]], "relaxed_in": "r²SCAN+rVV10", "starting_structure": "a calculated one from the Materials Project"}, "ground_state": {"method": "r²SCAN+rVV10", "program": "our DFT code", "energy_above_hull_meV_per_atom": 0, "magnetic_order_without_4f_moments": "none"}, "notes_on_the_results": {"notes": ["In 10²¹ V/m², Vzz comes out as −6.72 (asymmetry 0.00) at Tm. That isn't given as a value, since the 4f electrons are frozen as a round shell, which leaves out their own gradient.", "By Löwdin's projections, Ag's d orbitals hold 9.91 electrons, and dxy + dx²−y² − (dxz + dyz)/2 − dz² is 0.00, with z along the axis of Vzz. These counts move charge from anions to cations, so they compare only between sites with like neighbours, and to about 0.03 electron. A positive imbalance makes Vzz more positive, but uneven p orbitals, which aren't counted, often outweigh it."]}, "run_times": {"this_property": ["Our DFT code, r²SCAN+rVV10 single point with electric field gradients (20 atoms, 108 k-points): 16 s on 16 vCPUs (AMD EPYC).", "Our DFT code, r²SCAN+rVV10 single point (20 atoms, 108 k-points): 22 s on 16 vCPUs (AMD EPYC).", "Together these used 10 vCPU-minutes."]}}